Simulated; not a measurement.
{"formula": "Mg4IrCu", "space_group": "I422", "property": "phonon-limited electrical resistivity", "method": {"name": "Harmonic phonons and their coupling to the electrons by linear response in PBEsol, with spin–orbit coupling, and then the Boltzmann equation, whose result our own script scales to the converged plasma energy", "program": "dft", "known_error": "In our tests on 16 heavy metals it gave 0.6 to 1.3 times the measured resistivities, and typically 0.85 times."}, "notes": ["The mesh of phonons stands for a supercell 16 Å wide. The electrons' smearing of 0.4 eV, with which the phonons were calculated, can hide a weak charge-density wave. For the sums over the Fermi surface, the phonons and their coupling were interpolated onto a much denser mesh.", "The resistivity that is given without an axis is the inverse of the conductivity's mean over directions, the mean free path is a mean too, and the plasma energy a root mean square.", "In our tests on 19 superconductors, which were without spin–orbit coupling, λ in PBEsol missed the value inferred from experiment by a factor of 1.4 on average.", "It's in PBEsol since we don't run r²SCAN's linear response with spin–orbit coupling."], "caution": "Some of these results are doubtful; see the notes after them.", "values": {"resistivity_300K_microohm_cm": 21, "resistivity_by_axis_300K_microohm_cm": {"a": 21, "c": 20}, "resistivity_rise_300K_percent_per_K": 0.36, "resistivity_77K_microohm_cm": 3.4, "resistivity_of_8nm_wire_along_best_of_three_axes_300K_microohm_cm": 58, "current_weighted_mean_free_path_300K_nm": 19, "drude_lifetime_300K_fs": 39, "electronic_thermal_conductivity_by_wiedemann_franz_300K_W_per_m_K": 35, "plasma_energy_eV": 2.5, "plasma_energy_by_axis_eV": {"a": 2.4, "c": 2.6}, "root_mean_square_fermi_speed_1e6_m_per_s": 0.46, "states_of_both_spins_at_fermi_level_per_eV_per_atom": 0.2, "electron_phonon_coupling_lambda": 0.12, "transport_electron_phonon_coupling": 0.12, "phonon_energy_below_which_half_of_the_transport_coupling_lies_meV": 16, "phonon_energy_below_which_half_of_the_resistivity_at_77K_lies_meV": 9.9}, "structure": {"cell": {"a": 6.331, "c": 5.376}, "sites": [["Mg", "8j", 0.1774, 0.6774, 0.25], ["Ir", "2a", 0, 0, 0], ["Cu", "2b", 0, 0, 0.5]], "relaxed_in": "r²SCAN", "starting_structure": "a guess, made by putting other elements into another crystal's structure, and relaxing or resizing it with learned potentials"}, "ground_state": {"method": "r²SCAN", "program": "dft", "energy_above_hull_meV_per_atom": 0, "magnetic_order": "none"}, "notes_on_the_results": {"notes": ["The values aren't for the structure given, but for the one to which it relaxes again in PBEsol without spin–orbit coupling, where its volume is 0.5% smaller.", "In μΩ cm, the resistivity is 1207 times the transport coupling, λ_tr, over the square of the plasma energy in eV, times 0.95 for how fully 300 K excites the phonons, and times 0.92 for the rest: the current favours the states that scatter least, and the bands change within kT of the Fermi level. The rise with temperature and the value at 77 K are by Ziman's formula, which at 77 K lay 10 to 80% above the full Boltzmann equation in our tests.", "The wire is a square one along c, the best of three directions at right angles, whose walls scatter every electron diffusely. Wires in other directions may differ: in our two tests on cubic metals, they gave up to 7% more in NiAl, and about twice as much in ReO₃.", "The mean free path isn't scaled to the converged plasma energy, and its convergence with the mesh for the Fermi surface wasn't checked. With an eighth of the points on the mesh for the Fermi surface, the resistivity comes out 2% lower, and changes by up to 5% along single directions, and the wire's differs by under 1%. That is usually mostly the coarser mesh's own error, and no error bar. The full mesh's density of states is within 3% of the converged one. The phonons' own mesh wasn't refined. The phonons were calculated directly at none of the wavevectors that would double the primitive cell, so an instability there could be missed."]}, "run_times": {"this_property": ["PBEsol single point, 2 runs (6 atoms): 4 s (5×5×5 k-mesh) and 12 s (768 k-points) on 4 vCPUs.", "PBEsol relaxation (6 atoms, 7×7×7 k-mesh, 6 steps): 14 s on 4 vCPUs (Intel Xeon).", "PBEsol+SOC DFPT electron–phonon coupling with its ground state, Boltzmann resistivity and Eliashberg equations (6 atoms, 6×6×6 k-mesh, 3×3×3 q-mesh, 16×16×16 fine k- and q-mesh): 12 min on 60 vCPUs (Intel Xeon).", "Together these used 12 vCPU-hours."]}}